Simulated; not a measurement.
{"formula": "Ba2P7I", "space_group": "P2_1/m", "property": "relaxed structure and formation energy", "method": {"name": "r²SCAN+rVV10", "program": "dft", "known_error": "On compounds with a large volume per atom in our tests, it missed measured formation enthalpies by 0.06 eV per atom and volumes by 1.7% on average. Its competing phases and elements may have used any of our builds. Put on one zero, their energies agreed within 0.13 meV per atom in nine of ten, but about one magnetic run in fifty ended in another state."}, "notes": ["A learned potential took the relaxation's first steps, and DFT finished it. No distortion of lower symmetry was looked for, except any that an order of spins or orbitals brings, so the crystal may be unstable against one.", "The values with spin–orbit coupling rest on a further run, with no atom moved. All the others leave it out.", "The hull is built from a list of measured and predicted phases of these elements, in the same method. Most of those were relaxed by a learned potential and then loosely by DFT, which in a few left the potential's cell as it was.", "A label such as Ba1 counts that element's sites, in the structure's order.", "The formation energy is relative to bcc Ba, black P (measured enthalpies usually start from red P or else from white P, which lies higher) and solid I₂.", "Our list of phases has no other structure of this formula, so none was compared.", "The gap in r²SCAN+rVV10 is typically 20 to 30% too narrow, by our tests."], "structure": {"cell": {"a": 6.385, "b": 6.923, "c": 12.073, "beta": 95.99}, "sites": [["Ba", "2e", 0.0744, 0.25, 0.361], ["Ba", "2e", 0.302, 0.25, 0.9507], ["P", "2e", 0.4984, 0.25, 0.5519], ["P", "2e", 0.8344, 0.25, 0.5937], ["P", "2e", 0.8361, 0.25, 0.775], ["P", "4f", 0.3682, 0.5054, 0.1995], ["P", "4f", 0.3648, 0.0809, 0.6855], ["I", "2e", 0.8438, 0.25, 0.0864]], "relaxed_in": "r²SCAN+rVV10", "before_relaxation": {"source": "a calculated one from the Materials Project", "space_group": "P2_1/m", "cell": {"a": 6.447, "b": 7.023, "c": 12.198, "beta": 95.9}, "sites": [["Ba", "2e", 0.0759, 0.25, 0.3615], ["Ba", "2e", 0.3015, 0.25, 0.9508], ["P", "2e", 0.5002, 0.25, 0.5542], ["P", "2e", 0.8321, 0.25, 0.5952], ["P", "2e", 0.8339, 0.25, 0.7742], ["P", "4f", 0.3675, 0.5088, 0.2006], ["P", "4f", 0.3685, 0.0842, 0.6865], ["I", "2e", 0.8436, 0.25, 0.0868]]}}, "values": {"formation_energy_eV_per_atom": -0.88, "energy_above_hull_meV_per_atom": 0, "cohesive_energy_eV_per_atom": 3.95, "band_gap_eV": 1.85, "gap_is_direct": false, "least_direct_gap_eV": 2.05, "density_g_per_cm3": 3.87, "volume_Å3_per_atom": 26.54, "magnetic_order": "none", "formation_energy_with_spin_orbit_eV_per_atom": -0.877, "band_gap_with_spin_orbit_eV": 1.84, "least_direct_gap_with_spin_orbit_eV": 2.05, "dimensions_of_bonding": 3, "is_polar": false, "nearest_neighbours_Å": {"P–P": 2.15, "Ba–P": 3.34, "Ba–I": 3.48}, "neighbours": {"Ba1": "8 P at 3.34 to 3.62 Å and 1 I at 3.48 Å [2 more P at 3.90 Å]", "Ba2": "7 P (2 at 3.37 and 5 at 3.47 Å) and 4 I (1 at 3.50, 2 at 3.60 and 1 at 3.67 Å)", "P1 and P3": "3 P at 2.15 to 2.23 Å and 1 Ba at 3.37 to 3.47 Å", "P2 and P4": "2 P at 2.15 to 2.19 Å (98 to 100° apart) and 3 Ba at 3.34 to 3.54 Å", "P5": "3 P (1 at 2.15, 1 at 2.23 and 1 at 2.34 Å) and 2 Ba at 3.47 and 3.62 Å", "I": "5 Ba at 3.48 to 3.67 Å"}, "lowest_mixture_of_other_formulas": [{"formula": "Ba3P14", "space_group": "P2_1/c", "share_of_atoms": 0.85, "formation_energy_eV_per_atom": -0.625, "structure_is_from": "the Materials Project"}, {"formula": "BaI2", "space_group": "Pnma", "share_of_atoms": 0.15, "formation_energy_eV_per_atom": -2.096, "structure_is_from": "the Materials Project"}], "energy_above_that_mixture_meV_per_atom": -34}, "notes_on_the_results": {"notes": ["Through its 8 P and 1 I, Ba1 shares a face with 1 Ba, edges with 4 Ba, and corners with 5 Ba. Through its 7 P and 4 I, Ba2 shares faces with 3 Ba, edges with 4 Ba, and corners with 7 Ba.", "The relaxed crystal is itself among the listed phases, one from the Materials Project, and the Materials Project or the COD lists a sample in its space group.", "No moments survive from a start with parallel spins.", "The band gap is indirect, from the zone-boundary point k = (0, 0, 0.5) to the zone-boundary point k = (0.5, 0.5, 0). The least direct gap lies at the zone-boundary point k = (0.5, 0, 0). Here k is in the reciprocal axes of the conventional cell."]}, "run_times": {"relaxation_and_ground_state": ["r²SCAN+rVV10 single point, 2 runs (20 atoms): 10 s (24 k-points, spin-polarised) and 12 s (80 k-points) on 16 vCPUs (AMD EPYC).", "r²SCAN+rVV10 single point (20 atoms, 12 k-points): 14 s on 4 vCPUs (AMD EPYC).", "r²SCAN+rVV10 relaxation (20 atoms, 24 k-points, 5 steps): 12 s on 16 vCPUs (AMD EPYC).", "r²SCAN+rVV10 single point with band energies, 2 runs (20 atoms, 24 k-points): 11 s (bands at 43 k-points) and 18 s (bands at 75 k-points) on 16 vCPUs (AMD EPYC).", "r²SCAN+rVV10+SOC single point with band energies (20 atoms, 12 k-points, bands at 13 k-points): 19 s on 16 vCPUs (AMD EPYC).", "Together these used 23 vCPU-minutes."]}}